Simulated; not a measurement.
{"material": "amorphous Ta₅₄Si₁₈Hf₁₇Al₁₁ oxide", "nominal_atomic_percent": {"Al": 3.42, "Hf": 5.29, "O": 68.9, "Si": 5.6, "Ta": 16.8}, "how_its_cells_were_made": "The learned potential PET-MAD-S 1.6 cooled 6 melts of about 99 atoms (starting temperature 4100 to 4400 K) at 90 to 97 K/ps, with its pressure corrected to DFT's, to 45% of their starting temperature, and then to 300 K in a few ps. VASP, in r²SCAN+rVV10 without spin, then relaxed each glass's atoms and volume at 0 K. Springs kept the hot anions from pairing. So fast a quench leaves more disorder than a real glass has, and the composition may really crystallise or unmix.", "cell": "Number 1 of 6. One cell's values scatter about the glass's.", "atoms_in_the_cell": {"Al": 3, "Hf": 5, "O": 69, "Si": 6, "Ta": 17}, "structure": {"method": "A learned potential's quench, last relaxed in r²SCAN+rVV10 by our DFT code.", "cubic_cell_side_angstrom": 10.97, "positions_angstrom": {"Al": [[9.83, 7.06, 4.15], [3.46, 1.45, 6.36], [10.34, 7.68, 1.17]], "Hf": [[5.36, 7.89, 2.28], [4.86, 4.22, 9.52], [8.26, 4.08, 4.84], [2.41, 8.05, 3.34], [6.46, 10.62, 8.35]], "O": [[7.5, 8.25, 1.5], [8.14, 7.34, 8.6], [5.93, 9.39, 6.6], [6.36, 9.27, 3.49], [8.7, 8.38, 4.32], [0.69, 2.94, 0.37], [4.43, 0.82, 7.74], [1.27, 5.63, 10.48], [3.94, 3.18, 5.95], [1.78, 1.61, 6.79], [0.1, 0.08, 0.22], [5.84, 6.73, 9.29], [2.87, 7.33, 10.46], [3.78, 2.57, 9.76], [3.49, 0.57, 4.81], [2.6, 8.57, 5.46], [6.29, 4.09, 4.95], [6.37, 2.79, 1.34], [10.96, 9.21, 9.29], [1.07, 3.77, 8.69], [9.58, 10.9, 3.53], [0.39, 7.92, 4.39], [2.24, 4.84, 1.57], [10.78, 4.23, 2.8], [2.13, 10.92, 9.61], [6.79, 7.19, 5.96], [1.11, 7.41, 7.81], [4.21, 0.36, 0.62], [5.39, 8.1, 0.25], [7.17, 9.47, 9.89], [6.79, 3.75, 9.86], [4.45, 7.66, 4.21], [1.57, 10.18, 2.88], [9.68, 6.6, 2.42], [9.43, 7.63, 10.64], [1.43, 5.15, 6.55], [8.14, 4.43, 2.62], [1.93, 3.41, 4.13], [10.43, 5.77, 8.81], [2.3, 6.14, 4.11], [3.43, 7.02, 1.87], [5.36, 0.83, 2.82], [3.85, 9.42, 2.6], [7.94, 10.64, 5.24], [2.73, 1.83, 2.18], [5.92, 5.98, 2.66], [8.42, 3.93, 6.84], [4.61, 9.76, 9.23], [7.41, 5.92, 0.33], [7.63, 0.08, 1.56], [9.35, 2.99, 9.37], [4.39, 5.6, 5.92], [9.46, 5.6, 4.9], [8.24, 9.85, 7.67], [4.81, 4.9, 0.39], [3.45, 5.36, 8.64], [3.98, 7.73, 7.59], [9.75, 4.91, 0.5], [1.09, 7.4, 1.49], [10.89, 0.75, 8.53], [10.19, 1.12, 5.97], [0.16, 1.7, 2.59], [5.99, 0.91, 10.03], [9.93, 9.21, 1.89], [8.49, 2.19, 4.38], [0.75, 10.19, 6.6], [9.8, 8.08, 6.69], [7.33, 1.4, 7.8], [5.83, 3.95, 7.61]], "Si": [[9.07, 0.8, 4.85], [0.43, 0.79, 6.98], [2.25, 6.37, 0.8], [0.5, 10.7, 9.66], [5.24, 4.18, 6.13], [9.57, 4.97, 2.09]], "Ta": [[9.98, 7.6, 8.7], [3.58, 0.33, 2.99], [8.03, 9.56, 2.77], [6.43, 4.78, 1.37], [1.62, 5.55, 8.49], [4.98, 7.7, 5.99], [1.41, 3.26, 2.22], [6.09, 1.02, 1.02], [0.92, 8.42, 6.19], [3.87, 0.7, 9.69], [2.59, 4.75, 5.2], [0.05, 10.91, 2.12], [7.32, 7.69, 10.4], [4.36, 7.89, 9.51], [7.9, 8.89, 6.14], [7.74, 3.11, 8.34], [10.76, 3.98, 10.14]]}}, "density": {"method": "The volume that VASP's r²SCAN+rVV10 gave after the learned potential's quench.", "known_error": "It was 4% from the measured density (root mean square) in 45 oxide glasses and dense films.", "g_per_cm3": 6.69}, "thermal_conductivity": {"method": "Calculated by the harmonic theory of Allen and Feldman, in r²SCAN+rVV10 without spin, by our plane-wave PAW DFT code. That relaxed the cell's atoms again at its volume, to 0.003 eV/Å, and found its force constants by perturbation theory, at 500 eV and Γ. They were interpolated to 4×4×4 wavevectors, with the long-ranged forces of the Born charges. A mode's diffusivity sums its couplings to the others by the heat flux, and we gave that sum's delta function a Gaussian's standard deviation of 1.2 meV, which is four spacings of the lower half of the modes. The modes have Bose–Einstein statistics, and the structure is frozen at every temperature. Anharmonicity, the long free paths of sound waves, any electrons' heat and a film's interfaces are left out.", "known_error": "It usually reads low, and it failed its check on films. For about 55 bulk oxide glasses at room temperature, it gave a median 0.8 of the measured value, and 0.65 to 1.1 for eight in ten. About a quarter of those were measured as diffusivities, which we multiplied by our own heat capacities. For 19 oxide and nitride films the median was 0.8 too, but that range was 0.5 to 1.6, and it predicted the changes between one laboratory's films no better than assuming none. In–Zn and In–Ga–Zn oxides read 0.45 to 0.75, and no oxide of Hf or Zr could be checked. Other temperatures are nearly unchecked, and the cold values can be much lower still, as Si₃N₄'s was at 100 K.", "cautions": ["Some of these results are doubtful; see the notes after them."], "at_300_k_w_per_m_k": 0.673, "along_x_y_and_z_at_300_k_w_per_m_k": [0.645, 0.647, 0.727], "by_temperature_w_per_m_k": {"100 K": 0.338, "150 K": 0.459, "200 K": 0.55, "250 K": 0.62, "300 K": 0.673, "400 K": 0.745, "500 K": 0.788, "600 K": 0.815}, "notes_on_the_results": {"cautions": ["In this cell, some interpolated modes away from Γ are imaginary, and are left out."]}}, "dielectric_response": {"method": "Perturbation theory in r²SCAN+rVV10 by our DFT code, on a shifted 2×2×2 mesh, with the ions' part from the harmonic modes at Γ. One soft mode can dominate that part in a cell.", "known_error": "These weren't themselves checked against measurements. In 356 oxide cells both constants were a median 2% above those of a method in VASP, whose static constant erred by about 25% against measured oxides. That one was 1.6 to 1.8 times too high for five of nine films with much La or Zr, and only 0.4 to 0.6 of the four highest measured constants, those of Nb₂O₅, SrTa₂O₆, LaLuO₃ and a bismuth borate.", "electronic_dielectric_constant": 3.78, "static_dielectric_constant": 13.9, "mean_born_charges_e": {"Al": 3.17, "Hf": 5.13, "O": -2.24, "Si": 3.86, "Ta": 5.68}}, "run_times": ["r²SCAN+rVV10 relaxation, perturbation theory with a field and Allen–Feldman sums in our DFT code (100 atoms): 549 s on 16 vCPUs (AMD EPYC)."]}